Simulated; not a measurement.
{"formula": "Ag3BSe4", "space_group": "Pmn2_1", "property": "electric field gradients and quadrupole couplings", "method": {"name": "r²SCAN", "program": "dft", "known_error": "In our tests on 74 crystals, 83 quadrupole couplings of various elements lay typically 10% from the measured ones, and within 25% four times in five, though small ones can be far off."}, "notes": ["The gradients are for atoms at rest. Vzz is the tensor's principal value of largest size. A coupling is the size of eQVzz/h, for the isotope's tabulated quadrupole moment Q (Stone, IAEA, INDC(NDS)-0833, 2021). A site's number counts its element's sites in the structure's order."], "caution": "Some of these results are doubtful; see the notes after them.", "values": {"sites": {"Ag1": {"Vzz_1e21_V_per_m2": -3.88, "asymmetry": 0.76}, "Ag2": {"Vzz_1e21_V_per_m2": -4.9, "asymmetry": 0.85}, "B": {"Vzz_1e21_V_per_m2": 0.26, "asymmetry": 0.13, "Vzz_axis": "along c (towards a neighbouring Se)", "isotope": "11B", "quadrupole_coupling_size_MHz": 0.251, "highest_NQR_line_MHz": 0.126}, "Se1": {"Vzz_1e21_V_per_m2": 11.4, "asymmetry": 0.87}, "Se2": {"Vzz_1e21_V_per_m2": 13.0, "asymmetry": 0.52}, "Se3": {"Vzz_1e21_V_per_m2": 14.7, "asymmetry": 0.35}}}, "structure": {"cell": {"a": 7.643, "b": 6.665, "c": 6.967}, "sites": [["Ag", "2a", 0, 0.1007, 0], ["Ag", "4b", 0.2326, 0.6883, 0.0083], ["B", "2a", 0, 0.8197, 0.4682], ["Se", "2a", 0, 0.1097, 0.3718], ["Se", "2a", 0, 0.8034, 0.7618], ["Se", "4b", 0.2261, 0.6826, 0.3768]], "relaxed_in": "r²SCAN", "starting_structure": "a calculated one from the Alexandria database"}, "ground_state": {"method": "r²SCAN", "program": "dft", "energy_above_hull_meV_per_atom": 86, "magnetic_order": "none"}, "notes_on_the_results": {"notes": ["Among the atoms of B, Vzz lies along 2 different directions.", "By Löwdin's projections, B's p orbital along the axis of Vzz holds 0.76 electrons, and the two across it 0.79 each on average. These counts move charge from anions to cations, so they compare only between sites with like neighbours, and to about 0.03 electron. In our tests an imbalance of under 0.2 electron followed the gradient poorly.", "At Ag1, Ag2, Se1, Se2 and Se3, a coarser mesh of k-points may change the gradient by up to a quarter, or by 0.04 × 10²¹ V/m² where it is small.", "Where the asymmetry is near 1, Vzz's sign and axis say little.", "The remaining notes are on the crystal's structure and ground state.", "Started from a learned potential's guess instead, DFT relaxes the crystal into another form, with space group Pmn2_1 and 21.83 Å³ per atom, which is 4 meV per atom lower."]}, "run_times": {"this_property": ["r²SCAN single point with electric field gradients, 2 runs (16 atoms): 24 s (250 k-points) and 42 s (504 k-points) on 16 vCPUs (AMD EPYC).", "r²SCAN single point (16 atoms, 250 k-points): 34 s on 16 vCPUs (AMD EPYC).", "Together these used 27 vCPU-minutes."]}}